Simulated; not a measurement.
{"formula": "Sc2Zr3C4", "space_group": "C2/m", "property": "relaxed structure and formation energy", "method": {"name": "r²SCAN", "program": "dft", "known_error": "On alloys and other crystals with few anions or none in our tests, it missed measured formation enthalpies by 0.05 eV per atom and volumes by 1.5% on average. Its competing phases and elements may have used any of our builds. Put on one zero, their energies agreed within 0.13 meV per atom in nine of ten, but about one magnetic run in fifty ended in another state."}, "notes": ["A learned potential took the relaxation's first steps, and DFT finished it. No distortion of lower symmetry was looked for, except any that an order of spins or orbitals brings, so the crystal may be unstable against one.", "The hull is built from a list of measured and predicted phases of these elements, in the same method. Most of those were relaxed by a learned potential and then loosely by DFT, which in a few left the potential's cell as it was.", "In our tests the cohesive energies of 22 transition metals missed by 0.4 eV per atom on average, and a compound carries its elements' errors in proportion.", "The states at the Fermi level are averaged over about 0.1 eV.", "A label such as Zr1 counts that element's sites, in the structure's order.", "Our list of phases has no other structure of this formula, so none was compared."], "caution": "Some of these results are doubtful; see the notes after them.", "values": {"formation_energy_eV_per_atom": -0.845, "energy_above_hull_meV_per_atom": 16, "cohesive_energy_eV_per_atom": 7.02, "band_gap_eV": 0.0, "states_at_fermi_level_per_eV_per_atom": 0.27, "unenhanced_sommerfeld_coefficient_mJ_per_K2_per_mol_of_atoms": 0.63, "density_g_per_cm3": 5.21, "volume_Å3_per_atom": 14.58, "magnetic_order": "ferromagnetic", "kind_of_order_is_decided_in_this_method": false, "net_moment_μB_per_formula_unit": 0.5, "dimensions_of_bonding": 3, "is_polar": false, "nearest_neighbours_Å": {"Sc–C": 2.27, "Zr–C": 2.27}, "neighbours": {"Sc": "4 C (2 at 2.27, 1 at 2.32 and 1 at 2.35 Å), 4 Sc (2 at 3.13 and 2 at 3.33 Å) and 7 Zr at 3.20 to 3.50 Å", "Zr1": "6 C (2 at 2.37 and 4 at 2.38 Å), 4 Sc at 3.25 Å and 8 Zr (4 at 3.28, 2 at 3.33 and 2 at 3.35 Å) [ZrC₆ octahedron]", "Zr2": "5 C (1 at 2.27 and 4 at 2.35 Å), 5 Sc (1 at 3.20, 2 at 3.45 and 2 at 3.50 Å) and 7 Zr at 3.23 to 3.35 Å", "C1": "3 Sc (2 at 2.27 and 1 at 2.32 Å) and 3 Zr (2 at 2.35 and 1 at 2.37 Å)", "C2": "5 Zr (1 at 2.27, 2 at 2.35 and 2 at 2.38 Å) and 1 Sc at 2.35 Å"}, "lowest_mixture_of_other_formulas": [{"formula": "ZrC", "space_group": "Fm-3m", "share_of_atoms": 0.667, "formation_energy_eV_per_atom": -1.003, "structure_is_from": "the Materials Project"}, {"formula": "Sc2C", "space_group": "R-3m", "share_of_atoms": 0.333, "formation_energy_eV_per_atom": -0.579, "structure_is_by_analogy": true}], "energy_above_that_mixture_meV_per_atom": 16}, "structure": {"cell": {"a": 11.087, "b": 3.333, "c": 8.25, "beta": 120.56}, "sites": [["Sc", "4i", 0.3881, 0, 0.6112], ["Zr", "2a", 0, 0, 0], ["Zr", "4i", 0.2039, 0, 0.8094], ["C", "4i", 0.2059, 0, 0.301], ["C", "4i", 0.3988, 0, 0.0995]], "relaxed_in": "r²SCAN", "before_relaxation": {"source": "a calculated one from the Alexandria database", "space_group": "C2/m", "cell": {"a": 11.105, "b": 3.34, "c": 8.269, "beta": 120.55}, "sites": [["Sc", "4i", 0.3885, 0, 0.6107], ["Zr", "2a", 0, 0, 0], ["Zr", "4i", 0.2034, 0, 0.8088], ["C", "4i", 0.2058, 0, 0.3017], ["C", "4i", 0.3991, 0, 0.0999]]}}, "notes_on_the_results": {"notes": ["Through its 4 C, Sc shares edges with 2 Sc and 3 Zr, and corners with 2 Sc (Sc–C–Sc 94°) and 8 Zr. Through its 6 C, Zr1 shares edges with 4 Sc and 8 Zr, and corners with 2 Sc and 4 Zr (Zr–C–Zr 179°). Through its 5 C, Zr2 shares edges with 1 Sc and 7 Zr, and corners with 7 Sc and 2 Zr (Zr–C–Zr 179°).", "The formation energy is relative to hcp Sc (ferromagnetic in r²SCAN, unlike the real metal; the moments lower that metal by about 40 meV per Sc atom), ω-Zr (lower in r²SCAN than its usual form) and graphite.", "The relaxed crystal is itself among the listed phases, one from Alexandria.", "The magnetic order is undecided, since no order with opposed spins was tried. DFT often gives a metal weak moments that the real one lacks, so this one's may not be real.", "Its electrons could fill whole bands, but these overlap the next by at least 0.84 eV."]}, "run_times": {"relaxation_and_ground_state": ["The learned potential PET-MAD, first guess at the structure, which DFT may not use (9 atoms): 12 s on 4 vCPUs (Intel Xeon).", "r²SCAN single point, 5 runs (9 atoms): from 6 s (81 k-points, spin-polarised) to 74 s (735 k-points, spin-polarised) on 4 vCPUs (Intel Xeon), summing to 2.1 min.", "r²SCAN single point (9 atoms, 288 k-points, spin-polarised, light settings): 7 s on 16 vCPUs (AMD EPYC).", "r²SCAN relaxation (9 atoms, 300 k-points, spin-polarised, 5 steps): 4 s on one H100 GPU.", "r²SCAN relaxation (9 atoms, 300 k-points, 5 steps): 15 s on 16 vCPUs (AMD EPYC).", "r²SCAN single point with band energies (9 atoms, 735 k-points, bands at 482 k-points, spin-polarised): 4 s on one H100 GPU.", "Together these used 15 vCPU-minutes and 8 s of an H100."]}}